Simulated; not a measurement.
{"fragment": "Ni(CH2CHCH)Cp", "formula": "NiC8H9", "abbreviations": {"Cp": "cyclopentadienyl, C5H5"}, "face": "NiAl(110)", "about": "Part of a network of reactions for the thermal atomic layer deposition of NiAl on itself. The slab was cut from the crystal at rev-vdW-DF2's lattice (a = 2.881 Å), and is 6.2 Å thick, with its lowest 50% of atoms held and Al and Ni outermost. In rev-vdW-DF2 it had the lowest surface energy of 8 endings of 5 low-index faces that aren't polar, each in its smallest cell, at chemical potentials midway between those of the film's equilibria with its two neighbouring solids. In rev-vdW-DF2's tests of this slab with Cl, CO and an adatom, a finer k-mesh than the energies' moved an energy of adsorption by up to 0.02 eV (1.2%), a wider cell (where the site was the same) by 0.01 eV (1.1%), and more held layers by 0.04 eV (2.9%), where the percentages are of those energies' mean size.", "method": "Plane-wave PAW DFT. rev-vdW-DF2 made the structures and vibrations, from starts that learned potentials proposed, and r²SCAN+rVV10, optB88-vdW and RPBE are single points on those structures. optB88-vdW is close kin to rev-vdW-DF2, so their agreement shows little, and RPBE has no dispersion, so it binds large fragments too weakly. A star marks what is adsorbed. Each fragment is alone in its cell on a clean face, where a film that grows is crowded and rough. Energies are electronic, with no zero-point energy unless they say so. The slab is Al32Ni32, with its lowest 32 atoms held, in a cell of 0.94 nm² by 25 Å, with a dipole correction. Its k-mesh is 2×2 shifted for structures and 3×3 for energies, which are extrapolated from a Gaussian smearing of 0.2 eV. Each energy had a search for lower electronic states. rev-vdW-DF2's also tested for a magnet, and the other methods have spin only where it found one. Free molecules and solids were relaxed in rev-vdW-DF2 too, in cells and meshes of their own, and each method has one cutoff for them and the slab. Atoms count as bonded within 1.22 times the sum of their covalent radii plus 0.1 Å, and hollows of different stacking aren't told apart. Wavenumbers are with the slab held still, so by the reduced mass the stretch of a bond to one of its atoms is too low, by up to about half where that atom is much the lighter.", "search": "The learned potential PET-MAD relaxed 112 starts, which were made by docking it at random sites. It then tried 96 changes to the lowest. Another learned potential relaxed 144 more starts. DFT relaxed 5 of the proposed structures.", "known_errors": ["Against 9 binding energies of H, O and small molecules on Ru, Rh and Ir, derived from measurements, the mean absolute error was 0.33 eV (29% of the mean size) in rev-vdW-DF2, 0.49 (43%) in r²SCAN+rVV10, 0.33 (29%) in optB88-vdW and 0.29 (25%) in RPBE. In rev-vdW-DF2, all of them were too strong. RPBE's error is mostly that of NH₃ and two alkanes, which it binds too weakly or not at all. In rev-vdW-DF2, 7 differences between them of over 0.2 eV (0.61 on average) were 25% off, and 100% had the right sign. So rev-vdW-DF2 missed our pass mark (0.2 eV and 25%, with differences under 50% off and 85% right in sign). Trends between faces are barely tested. No measured case had a halogen, a precursor or a large ligand, or was on Mo or a compound.", "In all 26 whole reactions that were checked against tabulated enthalpies (of metal halides, carbonyls and RuO₄), all four methods put the way from the gaseous precursor to the film too far uphill, by a mean 1.6 to 1.9 eV a molecule (47% to 57% of the mean size). Their spread doesn't show this error, and how it's shared among the steps is unknown.", "A random 75 early fragments were searched again, about three times as hard and from another seed. In rev-vdW-DF2 that found a state over 0.1 eV lower (3% of a mean formation energy) in 6 of them, by at most 0.8 eV. The larger ones among them had had about 50 to 65 starts on PET-MAD, where later ones have 112."], "first_starts_that_became_something_else_on_PET-MAD": {"Ni([CH]1[CH][CH]2[CH][CH]12)(CH2CHCH)*": 1, "Ni(Cp)* + CH2CHCH*": 1}, "formation_energy_eV": {"reaction": "Ni(solid) + 8 CH4(g) → Ni(CH2CHCH)(Cp)* + 11.5 H2(g)", "rev-vdW-DF2": 8.6, "r²SCAN+rVV10": 9.47, "optB88-vdW": 8.65, "RPBE": 10.97, "range": "2.37 eV, 25% of their mean size (0.87 eV without RPBE)", "signs": "agree"}, "in_rev-vdW-DF2": {"bonded": "Ni to 2 Al and 2 Ni; C to 1 Al and 1 Ni (×2); C to 1 Ni", "bonds_to_the_slab_Å": {"Ni1–Ni(s)": [2.39, 2.69], "Ni1–Al(s)": [2.63, 2.75], "C12–Ni(s)": [1.99], "C12–Al(s)": [2.24], "C14–Ni(s)": [2.11], "C16–Ni(s)": [2.12], "C16–Al(s)": [2.47]}, "own_bonds_Å": {"Ni1–C2": 2.11, "Ni1–C4": 2.12, "C2–C4": 1.42, "Ni1–C6": 2.12, "C4–C6": 1.43, "Ni1–C8": 2.16, "C6–C8": 1.44, "Ni1–C10": 2.15, "C2–C10": 1.44, "C8–C10": 1.42, "Ni1–C12": 2.02, "C12–C14": 1.46, "C14–C16": 1.42}, "bader_charge_e": -1.11, "bader_charges_e": {"Ni1": 0.11, "C2": -0.09, "C4": -0.1, "C6": -0.13, "C8": -0.12, "C10": -0.09, "C12": -0.6, "C14": -0.1, "C16": -0.29}, "work_function_eV": {"clean": 4.89, "with_it": 3.89}, "d_band_centre_of_the_bonded_atoms_when_clean_eV": -1.53, "largest_move_of_a_slab_atom_Å": 0.39, "wavenumbers_cm-1": "44 58 76 107 122 133 141 184 258 278 291 331 363 401 462 552 563 574 743 778 783 803 810 811 817 865 871 881 923 951 979 1002 1036 1038 1042 1105 1161 1206 1244 1323 1331 1345 1393 1420 1423 2777 2859 3015 3058 3119 3124 3131 3140 3147", "poses_and_their_eV_above_it_on_the_structures_mesh": [["Ni to 2 Al and 1 Ni; C to 1 Ni (×2); C to 1 Al and 1 Ni", -0.02], ["Ni to 2 Al and 2 Ni; C to 1 Al and 1 Ni (×2); C to 1 Ni", 0.0], ["Ni to 2 Al and 2 Ni; C to 1 Al and 1 Ni; C to 1 Al; C to 1 Ni", 0.03], ["Ni to 2 Al and 1 Ni; C to 1 Al and 1 Ni; C to 1 Ni; C to 1 Al", 0.04], ["Ni to 2 Al and 1 Ni; C to 1 Al and 1 Ni; C to 1 Al; C to 1 Ni", 0.07]], "structure_Å": "Ni1 0.00 0.00 1.85; C2 -0.48 0.22 3.89; H3 -1.46 0.00 4.31; C4 -0.06 1.48 3.37; H5 -0.65 2.39 3.32; C6 1.29 1.31 2.90; H7 1.91 2.10 2.48; C8 1.70 -0.04 3.18; H9 2.69 -0.45 2.98; C10 0.61 -0.71 3.78; H11 0.60 -1.75 4.10; C12 -1.64 -1.15 1.52; H13 -2.45 -0.46 1.86; C14 -1.92 -2.48 2.04; H15 -2.84 -2.61 2.63; C16 -1.00 -3.56 1.99; H17 0.07 -3.28 2.09; H18 -1.23 -4.47 2.55; Al(s) -1.34 1.38 0.04; Al(s) 1.87 -0.98 0.08; Ni(s) 1.14 1.41 -0.13; Ni(s) -0.63 -1.09 -0.19; Al(s) -3.15 -0.97 -0.12; Ni(s) -2.06 -3.41 0.16; Al(s) 0.36 -3.43 -0.07"}, "run_times": ["a search for a fragment's poses with the learned potential PET-MAD (82 atoms): 820 s on 16 vCPUs (AMD EPYC).", "relaxations with a learned potential, and not DFT (82 atoms): 29 s on one shared H100.", "rev-vdW-DF2 relaxation of a slab, 6 runs (64 to 82 atoms): 23 to 377 s each on 16 vCPUs (AMD EPYC).", "rev-vdW-DF2 single point on a slab, with a search for lower electronic states, 4 runs (64 to 82 atoms): 12 to 288 s each on 16 vCPUs (AMD EPYC).", "r²SCAN+rVV10 single point on a slab, with a search for lower electronic states, 2 runs (64 to 82 atoms): 68 to 141 s each on 16 vCPUs (AMD EPYC).", "optB88-vdW single point on a slab, with a search for lower electronic states, 2 runs (64 to 82 atoms): 25 to 40 s each on 16 vCPUs (AMD EPYC).", "RPBE single point on a slab, with a search for lower electronic states, 2 runs (64 to 82 atoms): 17 to 34 s each on 16 vCPUs (AMD EPYC).", "rev-vdW-DF2 force constants of an adsorbate by finite differences in the DFT code, 3 runs (82 atoms): 460 to 529 s each on 16 vCPUs (AMD EPYC)."]}